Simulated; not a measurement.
{"formula": "GaTi8N4", "space_group": "I4/m", "property": "optical response and colour of a metal", "method": {"name": "r²SCAN", "program": "dft", "known_error": "In our tests on 21 metals, its reflectance near 633 nm missed the measured one by 4 percentage points in the median, but by 19 to 28 in copper, TiN and AuAl₂, and in an earlier test by 38 in VN."}, "notes": ["The spectrum is that of independent particles, without local fields or spin–orbit coupling. The free electrons' damping isn't calculated, but taken as 0.1 eV. The transitions between bands are smeared by 0.1 eV, and their lifetimes, which would smooth peaks and dips, are left out.", "A reflectance is a flat surface's at normal incidence, and the colour is that of its mirror reflection in daylight. They and ε are means over polarisations. The film is free-standing and has that mean ε, and the sunlight is AM1.5G. The sphere is far smaller than the wavelength, and a value for a range is a mean over photon energy.", "The lowest plasmon is taken as the first energy at which ε₁ rises through zero with an ε₂ under 2, or under 5 if that zero is sharp. The strongest peak of energy loss can lie far higher. Over 8 eV ε₁ often grazes zero, so the plasmon can be many eV wide, and another zero could have counted. Its energy hasn't been tested against measurement."], "values": {"unscreened_plasma_energy_of_free_electrons_eV": 2.69, "least_unscreened_plasma_energy_over_polarisations_eV": 1.93, "polarisation_of_plasmon_and_onset": "along c", "lowest_plasmon_eV": 14.87, "interband_onset_eV": null, "reflectance_percent": {"450 nm": 48, "550 nm": 50, "633 nm": 51, "650 nm": 51}, "permittivity_at_633_nm": {"ε1": 2.2, "ε2": 19}, "interband_ε2": {"0.5 eV": 50, "0.75 eV": 42, "1 eV": 43, "1.25 eV": 31, "1.5 eV": 24, "2 eV": 18, "3 eV": 14, "5 eV": 8.8}, "colour_CIELAB": {"L*": 76, "a*": 1, "b*": 2, "C*": 2}, "sunlight_absorbed_by_an_opaque_piece_percent": 45, "daylight_through_a_10_nm_film_percent": 26, "width_of_hyperbolic_range_eV": 0.0, "absorption_of_a_small_sphere_in_water_um2_per_um3": {"400 to 700 nm": 15, "700 to 1350 nm": 5.5}, "mean_interband_ε2_from_800_to_2500_nm": 37}, "structure": {"cell": {"a": 10.366, "c": 3.021}, "sites": [["Ga", "2a", 0, 0, 0], ["Ti", "8h", 0.0415, 0.3394, 0], ["Ti", "8h", 0.3161, 0.3537, 0], ["N", "8h", 0.1538, 0.6802, 0]], "relaxed_in": "r²SCAN", "starting_structure": "a calculated one from the Alexandria database"}, "ground_state": {"method": "r²SCAN", "program": "dft", "energy_above_hull_meV_per_atom": 49, "magnetic_order": "none"}, "notes_on_the_results": {"notes": ["The free electrons' plasma energy is 2.69 eV (1.9 across c and 3.8 along c). The plasmon is given for light polarised along c, where the crystal conducts best. That polarisation's ε₁ first rises through zero at 0.80 eV, but with an ε₂ of 39 that is too damped to count as a plasmon. The lowest zero that is sharp, or has little loss, is the plasmon at 14.87 eV.", "Up to 8 eV, the mean ε₂ of the transitions between bands has a local peak of 10 at 5.3 eV. For light polarised along c, the ε₂ of the transitions between bands is already over 1 at 0.3 eV, the lowest energy that is looked at, so no onset is given. A clear window, in which it stays under 1 just above the plasmon, is looked for only where the plasmon lies under 5 eV.", "At 633 nm, depending on the polarisation, it reflects 52% across c and 48% along c, a contrast of 4 points.", "The absorption of a small sphere of it in water has no strong, clear peak between 0.5 and 5 eV, but rises to 45 μm² per μm³ by 5 eV. The sphere's plasmon needs ε₁ near −3.5 and a small ε₂.", "From 2.98 eV to 3.66 eV, ε₁ is negative for one polarisation and positive for another, and that is the widest of several such stretches. But to count as hyperbolic it has to be larger in size than ε₂ in both, and no such range is 0.05 eV wide. Within that stretch it comes nearest at 3.48 eV, where ε is −2.3 + 11i across c and 1.7 + 11i along c.", "The remaining notes are on the crystal's structure and ground state.", "The crystal's relaxation began in space group C2/m with 13 atoms in the primitive cell, and ended within 0.03 Å of the higher symmetry of space group I4/m."]}, "run_times": {"this_property": ["r²SCAN single point with independent-particle optics (13 atoms, 375 k-points, 92 empty bands): 32 min on 16 vCPUs (AMD EPYC)."]}}